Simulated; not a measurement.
{"material": "amorphous Sn₀.₆Hf₀.₄O₂ on 4H-SiC", "family": "amorphous insulators on GaN and silicon carbide", "design": {"channel": "4H-SiC", "host": "Sn", "guest": "Hf", "share": 0.4, "nitrogen": 0}, "what": "one cell of amorphous Sn₀.₆Hf₀.₄O₂", "formula": "Hf14Sn21O70", "method": "Quenched from the melt with the learned potential PET-MAD, which also gave the vibrations, and relaxed with its cell in r²SCAN (our DFT code). The gap with vibrations is from one snapshot, so its difference from the gap at rest is noisy. A gap is at Γ. It passes over one filled level for every 20 anions, and up to as many empty ones that are spread over fewer than ten atoms. The optical permittivity is from r²SCAN in VASP.", "check_against_measurements": {"summary": "Barriers for holes were compared with 18 photoemission values from three groups, mostly of simple oxides on GaN. A change of insulator within one group's values was 0.63 eV off, against 1.03 eV for predicting no change, but among the metal oxides alone it was hardly better than predicting no change. Barriers for electrons failed the same check (1.6 eV off, no better than no change), and oxynitrides, the interface's own dipole and the other properties are unchecked.", "properties": {"barrier for holes": {"bar": "missed, with an error in a change of 0.63 eV, where 0.5 was allowed and predicting no change gives 1.03", "least_change_taken_as_resolved": "0.65 eV"}}, "failed": {"barrier for electrons": "an error in a change of 1.63 eV, against a bar of 0.50 and 1.60 for predicting no change"}}, "known_limit": "Against 12 measured cases on GaN and SiC, ten of this method's conduction edges were within about 0.8 eV, as often high as low. MgO's was about 3 eV too low, and that of an oxide of Al and Ti 1.5 eV too high. So a change in the barrier for electrons between insulators was no better than predicting none.", "caveats": ["By our own rule, a cell is partly crystallised if its cations' strongest Bragg peak is over half a perfect crystal's. Glassy ones have 0.15 to 0.4 of it, and some lie between.", "The hybrid's gaps of these glasses can miss those of real films by about 2 eV either way. Silica's is 9.9 eV against a measured 8.9 (Afanas'ev and Stesmans, 2000), and MgO's barriers on GaN are 2.3 eV for holes and 0.1 for electrons, against a measured 1.2 and 2.8 (Supardan and colleagues, 2019)."], "quench_ps": 14.4, "partly_crystallised": false, "density_g_cm3": 6.802, "optical_permittivity_zz": 3.83, "gap_ev": {"r2scan": 2.605, "hse06": 3.657, "dielectric_dependent_pbe0": 4.505, "dielectric_dependent_pbe0_with_vibrations": 4.179}, "cations": {"Hf": {"anions_around": 6.071, "median_bond_angstrom": 2.09}, "Sn": {"anions_around": 5.476, "median_bond_angstrom": 2.05}}, "largest_force_left_ev_angstrom": 0.045, "structure_from_learned_potential": {"lattice_angstrom": [[11.449, 0.0, 0.0], [0.0, 11.449, 0.0], [0.0, 0.0, 11.449]], "sites_fractional": [["Hf", 0.2971, 0.1813, 0.8888], ["O", 0.6415, 0.6574, 0.0629], ["O", 0.1938, 0.236, 0.5583], ["Hf", 0.9543, 0.9429, 0.6546], ["O", 0.4092, 0.1537, 0.5698], ["O", 0.6895, 0.1808, 0.5004], ["O", 0.6493, 0.121, 0.0407], ["O", 0.9841, 0.6604, 0.1048], ["O", 0.9855, 0.4275, 0.6845], ["O", 0.5652, 0.7186, 0.7561], ["O", 0.8522, 0.8643, 0.7588], ["O", 0.3308, 0.2742, 0.0381], ["O", 0.6279, 0.2658, 0.2103], ["O", 0.1777, 0.9174, 0.2034], ["Sn", 0.8527, 0.889, 0.9328], ["Hf", 0.1022, 0.4326, 0.8224], ["Sn", 0.8346, 0.497, 0.7454], ["O", 0.8435, 0.6383, 0.6441], ["Hf", 0.3454, 0.543, 0.3495], ["Sn", 0.3391, 0.3349, 0.6097], ["O", 0.8121, 0.0569, 0.8979], ["Hf", 0.0855, 0.3884, 0.5412], ["Sn", 0.3653, 0.4444, 0.0292], ["O", 0.5255, 0.973, 0.7374], ["O", 0.4115, 0.5844, 0.9413], ["O", 0.1734, 0.6212, 0.2904], ["O", 0.8555, 0.0735, 0.5962], ["Sn", 0.131, 0.5497, 0.1327], ["O", 0.3321, 0.6745, 0.709], ["O", 0.9637, 0.018, 0.3466], ["O", 0.466, 0.1237, 0.9265], ["O", 0.1032, 0.8453, 0.7135], ["Sn", 0.4325, 0.8236, 0.732], ["Hf", 0.7701, 0.1693, 0.16], ["O", 0.9835, 0.4538, 0.1472], ["Sn", 0.2672, 0.6657, 0.8967], ["O", 0.0021, 0.8018, 0.2947], ["O", 0.034, 0.8832, 0.9558], ["O", 0.6885, 0.7874, 0.283], ["Sn", 0.5497, 0.7562, 0.1752], ["Hf", 0.1629, 0.9455, 0.8497], ["O", 0.2547, 0.0645, 0.754], ["Hf", 0.6243, 0.0487, 0.8748], ["Sn", 0.6064, 0.4505, 0.5069], ["Sn", 0.0545, 0.8198, 0.1177], ["Sn", 0.1752, 0.7031, 0.6403], ["O", 0.7646, 0.4795, 0.1588], ["Sn", 0.4981, 0.2037, 0.0912], ["O", 0.9449, 0.4861, 0.8974], ["O", 0.29, 0.4771, 0.1833], ["Sn", 0.2518, 0.067, 0.5761], ["Sn", 0.655, 0.7014, 0.8977], ["Hf", 0.5628, 0.077, 0.5863], ["Sn", 0.7678, 0.6911, 0.4989], ["O", 0.2015, 0.4267, 0.6809], ["O", 0.8514, 0.2857, 0.7995], ["O", 0.0192, 0.0475, 0.7888], ["O", 0.5004, 0.3861, 0.6194], ["O", 0.1295, 0.6211, 0.7998], ["O", 0.8685, 0.6098, 0.3758], ["O", 0.1952, 0.4865, 0.9726], ["O", 0.4597, 0.8456, 0.0496], ["O", 0.8625, 0.2594, 0.2908], ["O", 0.5227, 0.3871, 0.0727], ["O", 0.8851, 0.9002, 0.1192], ["O", 0.0928, 0.58, 0.5519], ["O", 0.489, 0.4305, 0.3693], ["O", 0.2786, 0.9896, 0.4092], ["Sn", 0.9476, 0.1769, 0.8943], ["O", 0.7368, 0.4051, 0.6267], ["O", 0.5442, 0.9347, 0.4924], ["O", 0.1975, 0.71, 0.0572], ["O", 0.8429, 0.8455, 0.4746], ["O", 0.2715, 0.4332, 0.4665], ["O", 0.361, 0.6868, 0.4455], ["O", 0.7572, 0.0494, 0.2883], ["O", 0.6133, 0.6242, 0.503], ["O", 0.8312, 0.716, 0.9431], ["O", 0.4927, 0.5991, 0.2338], ["O", 0.6696, 0.8822, 0.9263], ["O", 0.2443, 0.0236, 0.9904], ["O", 0.418, 0.0898, 0.1901], ["O", 0.3505, 0.2954, 0.782], ["Hf", 0.6006, 0.449, 0.2256], ["Sn", 0.7888, 0.2359, 0.6468], ["O", 0.9055, 0.2023, 0.0582], ["O", 0.4215, 0.8481, 0.2651], ["O", 0.7244, 0.535, 0.8766], ["O", 0.1097, 0.2591, 0.8808], ["Hf", 0.8577, 0.1401, 0.4232], ["O", 0.6549, 0.1482, 0.7288], ["Sn", 0.4004, 0.8553, 0.4365], ["Hf", 0.8794, 0.434, 0.2957], ["Sn", 0.1127, 0.9303, 0.3794], ["Hf", 0.8556, 0.5606, 0.0278], ["O", 0.7143, 0.4319, 0.3706], ["O", 0.0308, 0.4534, 0.3845], ["O", 0.0894, 0.0119, 0.5397], ["O", 0.9305, 0.2736, 0.5188], ["Hf", 0.042, 0.6437, 0.3983], ["O", 0.332, 0.8892, 0.6021], ["O", 0.1242, 0.7829, 0.482], ["Sn", 0.8322, 0.8869, 0.2914], ["Sn", 0.3425, 0.9495, 0.1283], ["O", 0.3065, 0.8354, 0.8605]]}, "structure_after_r2scan": {"lattice_angstrom": [[11.346, 0.089, 0.009], [0.089, 11.448, 0.06], [0.009, 0.06, 11.487]], "sites_fractional": [["Hf", 0.2965, 0.1807, 0.8873], ["O", 0.6532, 0.6607, 0.0653], ["O", 0.1915, 0.239, 0.5594], ["Hf", 0.9529, 0.9396, 0.6466], ["O", 0.41, 0.1564, 0.5671], ["O", 0.6872, 0.1804, 0.4978], ["O", 0.6522, 0.1264, 0.0351], ["O", 0.9811, 0.6621, 0.1078], ["O", 0.9835, 0.4254, 0.6879], ["O", 0.5654, 0.7182, 0.7573], ["O", 0.8491, 0.8697, 0.755], ["O", 0.3317, 0.2734, 0.0356], ["O", 0.6282, 0.2603, 0.2114], ["O", 0.1775, 0.9156, 0.2026], ["Sn", 0.8535, 0.8864, 0.9293], ["Hf", 0.1025, 0.4329, 0.8241], ["Sn", 0.8299, 0.4884, 0.7542], ["O", 0.8327, 0.6357, 0.6601], ["Hf", 0.3454, 0.5456, 0.3485], ["Sn", 0.3378, 0.338, 0.6098], ["O", 0.8135, 0.0556, 0.8974], ["Hf", 0.083, 0.3915, 0.5417], ["Sn", 0.3654, 0.4432, 0.0306], ["O", 0.5263, 0.9726, 0.7358], ["O", 0.4123, 0.5836, 0.9433], ["O", 0.1753, 0.6247, 0.2883], ["O", 0.8612, 0.0795, 0.5933], ["Sn", 0.1304, 0.5491, 0.1341], ["O", 0.3321, 0.6757, 0.7078], ["O", 0.9639, 0.0178, 0.3478], ["O", 0.4657, 0.1196, 0.9262], ["O", 0.1031, 0.8447, 0.7121], ["Sn", 0.4316, 0.8248, 0.7312], ["Hf", 0.7744, 0.1665, 0.1558], ["O", 0.9834, 0.4549, 0.1508], ["Sn", 0.267, 0.666, 0.8974], ["O", 0.0007, 0.8022, 0.2949], ["O", 0.035, 0.8802, 0.9541], ["O", 0.6906, 0.7897, 0.2834], ["Sn", 0.5531, 0.7538, 0.1764], ["Hf", 0.1611, 0.9468, 0.8463], ["O", 0.2568, 0.0649, 0.7524], ["Hf", 0.6253, 0.049, 0.8719], ["Sn", 0.6045, 0.4557, 0.5095], ["Sn", 0.0538, 0.82, 0.1175], ["Sn", 0.1726, 0.6995, 0.6413], ["O", 0.7645, 0.4773, 0.1656], ["Sn", 0.4988, 0.2019, 0.0895], ["O", 0.9438, 0.4817, 0.903], ["O", 0.2901, 0.474, 0.1848], ["Sn", 0.2528, 0.0697, 0.5743], ["Sn", 0.6566, 0.7013, 0.8981], ["Hf", 0.5633, 0.0751, 0.5838], ["Sn", 0.7702, 0.6918, 0.5108], ["O", 0.2, 0.4313, 0.6802], ["O", 0.8457, 0.2854, 0.7984], ["O", 0.0188, 0.0479, 0.7841], ["O", 0.4973, 0.3938, 0.6225], ["O", 0.1283, 0.6216, 0.8018], ["O", 0.8667, 0.6098, 0.3848], ["O", 0.1945, 0.4854, 0.9745], ["O", 0.4595, 0.8393, 0.0492], ["O", 0.865, 0.2571, 0.2838], ["O", 0.5236, 0.3852, 0.0745], ["O", 0.8839, 0.9028, 0.1185], ["O", 0.0836, 0.583, 0.5538], ["O", 0.4888, 0.4302, 0.3724], ["O", 0.2803, 0.9914, 0.4064], ["Sn", 0.9477, 0.1753, 0.8905], ["O", 0.7331, 0.4059, 0.6295], ["O", 0.5496, 0.9331, 0.4905], ["O", 0.1964, 0.7081, 0.0573], ["O", 0.8474, 0.8454, 0.4829], ["O", 0.2707, 0.4378, 0.4675], ["O", 0.3624, 0.6888, 0.443], ["O", 0.7563, 0.0495, 0.2877], ["O", 0.6134, 0.629, 0.5032], ["O", 0.8354, 0.7133, 0.9361], ["O", 0.4942, 0.5969, 0.2316], ["O", 0.669, 0.8819, 0.9262], ["O", 0.2414, 0.0226, 0.9881], ["O", 0.4177, 0.0867, 0.1856], ["O", 0.3488, 0.2963, 0.7812], ["Hf", 0.6011, 0.4416, 0.2291], ["Sn", 0.7872, 0.2374, 0.6434], ["O", 0.9097, 0.201, 0.0539], ["O", 0.426, 0.8494, 0.2649], ["O", 0.7208, 0.5312, 0.8849], ["O", 0.11, 0.2576, 0.8781], ["Hf", 0.8547, 0.143, 0.4199], ["O", 0.6555, 0.1468, 0.7248], ["Sn", 0.4045, 0.8564, 0.4353], ["Hf", 0.8804, 0.4309, 0.3022], ["Sn", 0.1152, 0.9303, 0.3791], ["Hf", 0.8531, 0.5607, 0.033], ["O", 0.7142, 0.4262, 0.3757], ["O", 0.0355, 0.4568, 0.3827], ["O", 0.0921, 0.0125, 0.538], ["O", 0.9238, 0.283, 0.5103], ["Hf", 0.0417, 0.6452, 0.3964], ["O", 0.3358, 0.8934, 0.5993], ["O", 0.124, 0.7823, 0.4813], ["Sn", 0.8327, 0.8875, 0.2922], ["Sn", 0.3426, 0.9474, 0.1251], ["O", 0.3073, 0.8349, 0.8609]]}, "run_times": ["r²SCAN and HSE06 on the channel's crystal in our DFT code (8 atoms): 8 s on 16 vCPUs (Intel Xeon).", "melt, quench and vibrations of the glass with PET-MAD, 6 runs (105 atoms): 1,326 to 1,436 s each on 4 vCPUs (Intel Xeon).", "r²SCAN relaxation of the glass in our DFT code, 6 runs (105 atoms): 171 to 917 s each on 16 vCPUs (AMD EPYC, Intel Xeon).", "levels of the glass in our DFT code, once with HSE06 and twice with dielectric-dependent PBE0, 6 runs (105 atoms): 366 to 795 s each on 16 vCPUs (AMD EPYC, Intel Xeon).", "melt and quench of the insulator on the channel with PET-MAD, 10 runs (279 atoms): 666 to 2,263 s each on 16 vCPUs (AMD EPYC, Intel Xeon).", "r²SCAN relaxation of the stack in our DFT code, 10 runs (375 atoms): 201 to 665 s each on 16 vCPUs (AMD EPYC, Intel Xeon)."]}